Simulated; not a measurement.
{"formula": "Cr3Sb(PO4)6", "space_group": "P1", "property": "magnetic ordering temperature, exchange couplings and magnons", "method": {"name": "r²SCAN+U (U = 1 eV on Cr) fit to collinear orders' energies, with a classical Monte Carlo", "program": "The DFT code and UppASD 6.0.2", "known_error": "On oxides and fluorides with a U it was mostly too low, and came within a quarter of the measured ordering temperature for 7 of 9 in our first test but only 1 of 11 in a second, where it gave 0.1 to 2 times the measured one, and it was far too high for a ferromagnetic iodide."}, "notes": ["The couplings are from the energies of collinear orders, with the relaxed crystal held. 27 runs were made, in cells of up to 68 atoms. The k-meshes have 24 to 48 points.", "The Curie–Weiss temperature is much rougher than an ordering temperature, and can have the wrong sign where couplings compete.", "A coupling's neighbours are the number of such pairs that an atom of its first site has, on average.", "With a U the couplings and magnons may still be too strong. Classical spins order too low, which can hide that in the temperature.", "An element's sites are numbered as they come in the structure.", "The values leave out spin–orbit coupling.", "The remaining notes are on the crystal's structure and ground state.", "r²SCAN+U can choose the wrong magnetic order, or give one to a crystal that really has none.", "With a U, an order of the d orbitals can distort a crystal far more than it really does."], "caution": "Some of these results are doubtful; see the notes after them.", "values": {"curie_temperature_K": 179, "mean_field_temperature_K": 366, "curie_weiss_temperature_K": 286, "model_keeps_the_order": true, "magnon_bandwidth_meV": 252, "spin_wave_stiffness_meV_Å2": 280, "exchange_stiffness_pJ_per_m": 1.3, "mean_spins_with_what_they_induce_μB": {"Cr1": 1.8, "Cr2": 1.5, "Cr3": 1.7}, "chief_couplings": [{"pair": "Cr1–Cr2", "distance_Å": 4.63, "neighbours": 1, "J_meV": 19.9}, {"pair": "Cr1–Cr2", "distance_Å": 5.42, "neighbours": 1, "J_meV": 5.1}, {"pair": "Cr1–Cr2", "distance_Å": 5.42, "neighbours": 1, "J_meV": 4.8}, {"pair": "Cr2–Cr3", "distance_Å": 4.85, "neighbours": 1, "J_meV": 15.5}, {"pair": "Cr2–Cr3", "distance_Å": 4.88, "neighbours": 1, "J_meV": 41.3}, {"pair": "Cr2–Cr3", "distance_Å": 4.88, "neighbours": 1, "J_meV": 33.1}]}, "structure": {"cell": {"a": 8.202, "b": 8.21, "c": 8.653, "alpha": 61.77, "beta": 61.89, "gamma": 60.07}, "sites": [["Cr", "1a", 0, 0, 0], ["Cr", "1a", 0.213, 0.2155, 0.3613], ["Cr", "1a", 0.4929, 0.4958, 0.5169], ["Sb", "1a", 0.7094, 0.7089, 0.8754], ["P", "1a", 0.1113, 0.3819, 0.6902], ["P", "1a", 0.3198, 0.8935, 0.1872], ["P", "1a", 0.3801, 0.8196, 0.6893], ["P", "1a", 0.6032, 0.3166, 0.1926], ["P", "1a", 0.8191, 0.1121, 0.6883], ["P", "1a", 0.8899, 0.6037, 0.1904], ["O", "1a", 0.0914, 0.4556, 0.217], ["O", "1a", 0.1281, 0.1895, 0.8488], ["O", "1a", 0.1663, 0.3512, 0.5097], ["O", "1a", 0.1789, 0.874, 0.1336], ["O", "1a", 0.1882, 0.832, 0.8465], ["O", "1a", 0.24, 0.0936, 0.2121], ["O", "1a", 0.2515, 0.467, 0.6683], ["O", "1a", 0.3481, 0.7322, 0.3656], ["O", "1a", 0.3477, 0.9805, 0.5087], ["O", "1a", 0.4564, 0.2414, 0.2101], ["O", "1a", 0.4686, 0.6166, 0.6645], ["O", "1a", 0.5203, 0.8821, 0.0295], ["O", "1a", 0.5356, 0.8455, 0.7213], ["O", "1a", 0.55, 0.3512, 0.3724], ["O", "1a", 0.5741, 0.517, 0.034], ["O", "1a", 0.6144, 0.2491, 0.6751], ["O", "1a", 0.7291, 0.5499, 0.3651], ["O", "1a", 0.8126, 0.1703, 0.1507], ["O", "1a", 0.8447, 0.1287, 0.8449], ["O", "1a", 0.8478, 0.8972, 0.7221], ["O", "1a", 0.871, 0.813, 0.1493], ["O", "1a", 0.8853, 0.5743, 0.0284], ["O", "1a", 0.8976, 0.5376, 0.7211], ["O", "1a", 0.9768, 0.1652, 0.5069]], "relaxed_in": "r²SCAN+U (U = 1 eV on Cr)", "starting_structure": "a calculated one from the Materials Project"}, "ground_state": {"method": "r²SCAN+U", "program": "dft", "energy_above_hull_meV_per_atom": 48, "magnetic_order": "ferromagnetic"}, "notes_on_the_results": {"notes": ["They are fitted to E = −Σ J e·e over pairs of unit vectors, so a positive J favours parallel spins. There are 7 couplings, out to 5.4 Å, which take in those of longer bonds. Of the couplings, 1 is too small to tell from none, and taken as none. The fit misses the energies by 2.1 meV per spin, where those energies span 81 meV per spin. So large a misfit could hide weak couplings that matter, so the results are rough.", "All of one atom's couplings add up to: Cr1 +29.8, Cr2 +120, Cr3 +89.9 meV.", "In the model this order is stable against every small turn, so no spiral, canting or other order lies lower.", "The magnons are from linear spin-wave theory without anisotropy. Their stiffness is the geometric mean of three principal values that run from 130 to 530 meV Å².", "With the same couplings, quantum spins that all had one S would have mean-field and Curie–Weiss temperatures (S + 1)/S times as large as these classical ones. But the model's moments differ in size, and if the real spins do too, no such factor holds.", "The remaining notes are on the crystal's structure and ground state.", "The crystal's relaxation moved far from the starting structure.", "The crystal's relaxation began in space group R3 with 34 atoms in the primitive cell, and didn't keep that symmetry.", "In our tests on oxides of tetravalent or pentavalent Cr, so narrow a gap in r²SCAN with a U was typically a quarter of HSE06's. So it may be several times too narrow, though the only one that we could set against measurement was too wide."]}, "run_times": {"this_property": ["r²SCAN+U single point, 27 runs (spin-polarised): from 32 s (34 atoms, 48 k-points) to 94 s (68 atoms, 24 k-points) on 16 vCPUs (AMD EPYC), summing to 27 min.", "UppASD, classical Heisenberg Monte Carlo temperature scan with the model's ground state and spin waves (3 spins and 6 couplings per cell, supercells of some thousands of spins): 20 s on 16 vCPUs (AMD EPYC).", "Together these used 7.4 vCPU-hours."]}}